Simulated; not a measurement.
{"subject": "Diffusion of one Ru adatom on Co(0001) under 1.5% of biaxial tension", "series": ["Adatoms on Co(0001) under 1.5% of biaxial tension, in which the adatom changes", "Ru adatoms on Co(0001), under strain, in which the biaxial strain changes"], "substrate": "The cell has Co₆₄ and one adatom, in 10.21 × 10.21 Å at 60°, and is 22.0 Å high. It was cut from the hcp crystal (a = 2.516 Å in RPBE, and r²SCAN+rVV10's c/a of 1.626), with close-packed rows along x, and its lowest 32 atoms are held. In RPBE the slab's moments of over 0.3 μB are all parallel. The clean slab was relaxed in each semilocal method, also from one random shake, which found nothing lower by over 0.02 eV. No other reconstruction was tried, whatever the real face does.", "method": {"RPBE": "Plane-wave PAW in the DFT code, with a cutoff of 420 eV (the middle of a smooth one), 3 × 3 k-points centred on Γ, Gaussian smearing of 0.15 eV extrapolated to zero, and a dipole correction. Spin is collinear, with a free moment. Each site and saddle is converged to 0.03 eV/Å on DFT's own forces, and each saddle's DFT curvature along its path is negative or nearly zero, unless a doubt says otherwise. Forces had an SCF tolerance of 1e-6 eV an atom, which is looser than the default. Each energy had the default, and the program's search for lower electronic states. In a magnetic slab that search keeps the order of the slab's moments.", "r²SCAN+rVV10": "Converged in the same way at its own lattice constant (-2.1%), with a cutoff of 510 eV. Its points began at RPBE's, and it had no search of its own for other sites or paths.", "search": "The learned potential PET-OMat-S v1.0.0, corrected to this case's 12 RPBE points, proposed the structures. From 6 unlike places it found 2 sites and traced 2 paths between sites, and 4 exchanges with one surface atom, of which DFT followed the lowest if it came within about 0.6 eV of the hops. Every energy here is DFT's, but which sites a saddle joins, and the stability of each point in other directions, rest on that corrected potential. An exchange that DFT didn't follow can still end far below the adatom's lowest site.", "left_out": "The energies have no zero-point or thermal part, and no spin–orbit coupling. The cell is neutral, and the surface has no defects but those named."}, "known_errors": ["No measurement on a strained, capped, alloyed or partly covered metal was compared. Against 87 measured barriers on flat faces, mostly of metals, r²SCAN+rVV10's median error is 26% (0.08 eV), more often too high than too low, which misses our mark of 20%. Between cases that share an adatom or a substrate and differ by over 0.1 eV, it has the right order in 169 of 186 pairs, with a mean error of 47% of the mean difference. The measurements have errors too, and those of different laboratories sometimes differ severalfold. On the 67 that all three have, the median errors are 25% in r²SCAN+rVV10, 26% in PBEsol and 19% in RPBE.", "Against 26 measured adsorption energies of metal atoms, nearly all on metals, r²SCAN+rVV10's median error is 26% (0.53 eV; always guessing the measured median gives 15%), and it binds too strongly in 21. That misses our mark of 10%.", "A harder search from other starts, begun on another potential, was made for 24 random cases of this sort. It changed none of 31 barriers by over 0.03 eV, and 2 more had a value in only one of the searches. Rearranged structures are only met by chance, and it met one over 0.1 eV below the usual search's lowest in 1 of those cases. In one its lowest site was 1.6 eV (20%) higher.", "In 15 random cases on flat metals, two more layers with a finer k-mesh and more vacuum changed barriers by a mean of 0.01 eV (2% of their mean size) and at most 0.03 eV, and adsorption energies by a mean of 0.04 eV (1% or less of their mean size) and at most 0.14 eV. In 1 case the larger cell gave no barrier. In one more the two cells' lowest sites were unlike structures, 2.8 eV apart.", "In 11 random cases on flat metals, a wider cell changed barriers by a mean of 0.01 eV (3% of their mean size) and at most 0.07 eV, and adsorption energies by a mean of 0.04 eV (1% of their mean size) and at most 0.11 eV. In one more the two cells' lowest sites were unlike structures, 1.1 eV apart."], "meanings": "An adsorption energy is from the clean slab and the free atom, and is negative where the atom binds. A barrier for hopping is the highest saddle on the lowest route that was found from the adatom's lowest site to a copy of it, less that site's energy. A structure counts as rearranged, and not as a site, if an atom of the slab has left its place, or if the adatom lies over 2 Å below where it would touch the slab from above (by covalent radii).", "energies_eV": {"barrier for hopping, in the easiest direction": {"RPBE": 0.119, "r²SCAN+rVV10": 0.072}, "adsorption energy": {"RPBE": -4.207, "r²SCAN+rVV10": -4.945}}, "rates_per_second": {"about": "At 25, 100, 250 and 400 °C, for crossing one copy of that saddle from the site that its barrier counts from, by transition-state theory with no tunnelling or recrossing. Every method takes RPBE's prefactors, which treat the adatom alone, on a held slab, as a quantum harmonic oscillator. The prefactors haven't been checked against measurements, and an error of 0.1 eV in a barrier changes a rate 49-fold at 25 °C and 5.6-fold at 400 °C.", "hopping, in the easiest direction": {"prefactor": "2.0e12, 2.0e12, 2.0e12, 2.0e12 (from vibrations of 2.7, 2.7 and 5.6 THz at the site, and 3.5 and 5.6 THz across the saddle)", "RPBE": "1.9e10, 4.9e10, 1.4e11, 2.6e11", "r²SCAN+rVV10": "1.2e11, 2.1e11, 4.0e11, 5.8e11"}}, "routes_in_RPBE": {"barrier for hopping, in the easiest direction": "Routes of this height span the whole plane. On the corrected potential one of them has 2 moves, of 1.5 and 1.5 Å, and advances by (-2.6, 0.0) Å."}, "sites_and_saddles_in_RPBE": {"lowest site": {"place": "an hcp hollow (above an atom of the second layer)", "nearest_neighbours_A": "3 Co at 2.36", "height_over_the_clean_slab's_outermost_atom_A": 1.81, "most_displaced_atom_of_the_slab": "Co, by 0.08 Å", "adatom's_Bader_charge_e": -0.13, "adatom's_Hirshfeld_moment_muB_along_the_top_layer's": 2.06, "change_in_the_work_function_eV": -0.4, "atoms_around_the_adatom_A": "Ru 0.00 0.00 0.00; Co -1.34 -0.77 -1.79; Co 0.00 1.55 -1.79; Co 1.34 -0.77 -1.79; Co 0.00 -2.93 -1.79; Co -2.54 1.47 -1.79; Co 2.54 1.47 -1.79; Co 0.00 0.00 -3.74"}, "saddle of the hop": {"energy_over_the_lowest_site_eV": 0.119, "place": "a bridge", "nearest_neighbours_A": "2 Co at 2.32, 1 Co at 2.61", "height_over_the_clean_slab's_outermost_atom_A": 1.8, "most_displaced_atom_of_the_slab": "Co, by 0.13 Å", "adatom's_Bader_charge_e": -0.14, "adatom's_Hirshfeld_moment_muB_along_the_top_layer's": 2.08, "change_in_the_work_function_eV": -0.4, "adatom's_rough_share_of_the_motion_along_the_path": 0.9, "atoms_around_the_adatom_A": "Ru 0.00 0.00 0.00; Co 0.86 1.13 -1.83; Co -0.55 -1.31 -1.83; Co -1.72 0.99 -1.69; Co 2.01 -1.16 -1.71; Co -0.50 3.24 -1.80; Co -3.06 -1.19 -1.80; Co 0.78 -0.45 -3.74; Co 3.35 1.03 -1.80; Co 0.78 -3.41 -1.81; Co -0.51 1.76 -3.75; Co -1.78 -0.44 -3.75"}, "other site 1": {"energy_over_the_lowest_site_eV": 0.08, "place": "an fcc hollow (above no atom of the second layer)", "nearest_neighbours_A": "3 Co at 2.38", "height_over_the_clean_slab's_outermost_atom_A": 1.85, "most_displaced_atom_of_the_slab": "Co, by 0.06 Å", "adatom's_Bader_charge_e": -0.13, "adatom's_Hirshfeld_moment_muB_along_the_top_layer's": 2.12, "change_in_the_work_function_eV": -0.43, "atoms_around_the_adatom_A": "Ru 0.00 0.00 0.00; Co 0.00 -1.53 -1.82; Co 1.32 0.77 -1.82; Co -1.33 0.77 -1.82; Co 2.54 -1.47 -1.82; Co -2.55 -1.47 -1.82; Co 0.00 2.94 -1.82; Co 1.27 -0.73 -3.79; Co -1.28 -0.73 -3.79; Co 0.00 1.48 -3.79"}}, "clean_surface": {"work_function_eV": {"RPBE": 4.68, "r²SCAN+rVV10": 5.02}, "top_layer's_d_band_centre_from_the_Fermi_level_eV": {"RPBE": {"Co": -1.34}}, "largest_Hirshfeld_moment_of_an_atom_muB": {"RPBE": 1.81, "r²SCAN+rVV10": 1.88}}, "free_atom": {"moment_muB": {"RPBE": 4.0, "r²SCAN+rVV10": 4.0}}, "run_times": ["r²SCAN+rVV10 relaxation of a bulk metal in the DFT code (2 atoms): 14 s on 8 vCPUs (AMD EPYC).", "r²SCAN+rVV10 relaxation of a clean slab (64 atoms): 368 s on 16 vCPUs (AMD EPYC).", "RPBE relaxation of a bulk metal in the DFT code (2 atoms): 13 s on 8 vCPUs (AMD EPYC).", "RPBE relaxation of a clean slab, 2 runs (64 atoms): 44 to 625 s each on 16 vCPUs (AMD EPYC, Intel Xeon).", "search for sites and paths on the learned potential PET-OMat-S v1.0.0 (65 atoms): 192 s on 8 vCPUs (AMD EPYC).", "RPBE single points that steer the search in the DFT code, 3 runs (65 atoms): 57 to 179 s each on 16 vCPUs (AMD EPYC).", "search for sites and paths on the learned potential PET-OMat-S v1.0.0, corrected to the DFT points so far, 2 runs (65 atoms): 99 to 219 s each on 8 vCPUs (AMD EPYC).", "RPBE points that settle a minimum, and its search for lower states, in the DFT code, 2 runs (65 atoms): 187 to 395 s each on 16 vCPUs (AMD EPYC, Intel Xeon).", "RPBE points that settle a saddle, and its search for lower states, in the DFT code (65 atoms): 273 s on 16 vCPUs (AMD EPYC).", "RPBE single point of a clean slab, with the search for lower states, in the DFT code (64 atoms): 212 s on 16 vCPUs (Intel Xeon).", "RPBE states of a free atom in the DFT code (1 atoms): 16 s on 8 vCPUs (AMD EPYC).", "RPBE single points for the adatom's vibrations in the DFT code, 2 runs (65 atoms): 273 to 616 s each on 16 vCPUs (AMD EPYC, Intel Xeon).", "r²SCAN+rVV10 single point of a clean slab, with the search for lower states, in the DFT code (64 atoms): 313 s on 16 vCPUs (AMD EPYC).", "r²SCAN+rVV10 states of a free atom in the DFT code (1 atoms): 43 s on 8 vCPUs (AMD EPYC).", "r²SCAN+rVV10 points that settle a minimum, and its search for lower states, in the DFT code, 2 runs (65 atoms): 375 to 908 s each on 16 vCPUs (AMD EPYC, Intel Xeon Platinum 8488C).", "r²SCAN+rVV10 points that settle a saddle, and its search for lower states, in the DFT code (65 atoms): 496 s on 16 vCPUs (AMD EPYC)."]}